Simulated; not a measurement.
{"formula": "Zn3CrN4", "space_group": "Pmn2_1", "property": "band gap", "method": {"name": "HSE06, without phonons or spin–orbit coupling, but for the values that name the coupling", "program": "dft", "known_error": "In our tests on eight compounds of Cr, Fe, Co or Ni without moments, HSE06's gap was always wider than the measured one, by 0.5 to 2.3 eV, about as much as it lay above plain r²SCAN's."}, "notes": ["Coordinates of k are in the reciprocal axes of the conventional cell."], "values": {"band_gap_eV": 2.12, "gap_type": "indirect", "valence_top_at": "zone-boundary point k = (0, 0.5, 0)", "conduction_bottom_at": "zone-boundary point k = (0.5, 0.5, 0.5)", "least_direct_gap_eV": 2.56, "least_direct_gap_at": "zone-boundary point k = (0, 0.5, 0)", "band_gap_with_spin_orbit_eV": 2.12}, "structure": {"cell": {"a": 6.318, "b": 5.481, "c": 5.21}, "sites": [["Zn", "2a", 0, 0.1594, 0], ["Zn", "4b", 0.248, 0.3296, 0.4973], ["Cr", "2a", 0, 0.8273, 0.5013], ["N", "2a", 0, 0.1265, 0.6131], ["N", "2a", 0, 0.8252, 0.1707], ["N", "4b", 0.2284, 0.6779, 0.6124]], "relaxed_in": "r²SCAN", "starting_structure": "a calculated one from the Alexandria database"}, "ground_state": {"method": "r²SCAN", "program": "dft", "energy_above_hull_meV_per_atom": 0, "band_gap_eV": 1.3, "magnetic_order": "none"}, "notes_on_the_results": {"notes": ["Spin–orbit coupling doesn't change the gap in r²SCAN on this structure, and so is taken not to change HSE06's."]}, "run_times": {"this_property": ["HSE06 single point with band energies (16 atoms, 5×5×5 k-mesh, bands at 12 k-points): 77 s on 16 vCPUs (Intel Xeon).", "r²SCAN+SOC single point with band energies (16 atoms, 54 k-points, with a search for the band edges over many further k-points): 43 s on 16 vCPUs (AMD EPYC).", "Together these used 32 vCPU-minutes.", "Of these, the runs added for a study of the band edges with spin–orbit coupling (methods run: r²SCAN+SOC) used 11 vCPU-minutes.", "A calculation may also rest on runs that weren't added for it."]}}